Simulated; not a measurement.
{"formula": "Ge3SeS2", "space_group": "P2_1/m", "property": "phonon spectrum", "method": {"name": "harmonic phonons by finite displacements in r²SCAN+rVV10", "program": "The DFT code for the forces and phonopy 4.13 for the interpolation, with our own scripts for the force constants and sums", "known_error": "In our tests of r²SCAN on insulators without moments, the highest optical frequency at Γ, without any longitudinal shift, was typically 1.3% from the measured one (91 crystals) and the entropy at 298 K 1.2% (62), with nine in ten within about 6 and 4%, but one soft polar mode was 30% too low."}, "notes": ["The force constants are from frozen waves at 8 distinct wavevectors, on a superlattice that is at least 7 Å across.", "The LO–TO splitting is from Born charges and ε∞ found by perturbation theory with r²SCAN.", "The optical frequencies at Γ are without the shift of the longitudinal modes.", "The sums over the modes are given whether or not the crystal survives to each temperature, and leave out anharmonicity and thermal expansion.", "An instability between the calculated wavevectors could be missed, as could a weak one to a uniform strain.", "The Debye temperature is that of a Debye spectrum with the same mean frequency, and can lie far from the usual one, which rests on the sound waves.", "The dispersion's lines are in the reciprocal axes of the conventional cell, and run from Γ up to the wave that doubles the primitive cell. A point with * is interpolated, which is least sure for the lowest branches, and can make a real mode imaginary. At ζ = 0 the longitudinal modes have their shift for that direction. On a superlattice under 10 Å across, a low mode with * can be off by half or more, as one was in our test of HfVGe. Here the interpolation may well make the lowest modes too soft.", "Wavevectors q are in the reciprocal axes of the conventional cell."], "caution": "Some of these results are doubtful; see the notes after them.", "values": {"has_imaginary_modes": false, "highest_frequency_cm-1": 321, "optical_frequencies_at_gamma_cm-1": [39, 42, 51, 52, 57, 57, 63, 64, 74, 86, 87, 98, 131, 136, 150, 155, 159, 174, 176, 202, 206, 215, 222, 224, 227, 235, 237, 242, 245, 290, 298, 303, 308], "highest_longitudinal_frequency_at_gamma_cm-1": 317, "frequencies_at_zone_boundary_cm-1": {"q = (0, 0, 1/2)": [21, 26, 31, 33, 36, 38, 50, 53, 58, 64, 71, 73, 86, 86, 98, 131, 139, 155, 159, 159, 175, 176, 206, 212, 214, 224, 226, 236, 236, 237, 244, 246, 298, 301, 304, 311], "q = (1/2, 0, 0)": [43, 45, 51, 53, 53, 53, 55, 59, 61, 66, 70, 70, 79, 82, 94, 122, 133, 148, 164, 164, 175, 176, 209, 211, 214, 216, 222, 224, 232, 233, 257, 261, 291, 302, 306, 321], "q = (1/2, 0, 1/2)": [44, 45, 51, 51, 55, 55, 56, 58, 61, 64, 67, 70, 79, 83, 94, 123, 131, 148, 162, 167, 176, 176, 211, 211, 214, 216, 222, 225, 230, 235, 251, 267, 294, 296, 311, 320], "q = (1/2, 1/2, 1/2)": [63, 63, 64, 64, 76, 76, 87, 87, 96, 96, 103, 103, 124, 124, 137, 137, 146, 146, 150, 150, 186, 186, 199, 199, 208, 208, 215, 215, 244, 244, 251, 251, 264, 264, 281, 281], "q = (1/2, 1/2, 0)": [63, 63, 65, 65, 75, 75, 86, 86, 97, 97, 102, 102, 124, 124, 140, 140, 144, 144, 150, 150, 186, 186, 202, 202, 204, 204, 217, 217, 241, 241, 252, 252, 265, 265, 280, 280], "q = (0, 1/2, 0)": [67, 67, 71, 71, 77, 77, 89, 89, 97, 97, 105, 105, 121, 121, 131, 131, 144, 144, 154, 154, 186, 186, 202, 202, 219, 219, 226, 226, 243, 243, 256, 256, 265, 265, 276, 276], "q = (0, 1/2, 1/2)": [68, 68, 70, 70, 77, 77, 89, 89, 98, 98, 103, 103, 121, 121, 131, 131, 143, 143, 154, 154, 186, 186, 202, 202, 218, 218, 227, 227, 242, 242, 258, 258, 264, 264, 276, 276]}, "dispersion_cm-1": {"(ζ, 0, 0)": {"ζ = 0": [0, 0, 0, 39, 42, 51, 52, 57, 58, 63, 65, 74, 86, 87, 98, 131, 139, 155, 159, 169, 174, 176, 206, 207, 215, 222, 227, 235, 237, 238, 245, 269, 290, 298, 303, 317], "ζ = 1/4*": [23, 30, 33, 41, 42, 51, 57, 60, 61, 65, 71, 77, 83, 85, 96, 126, 136, 152, 160, 167, 175, 176, 208, 212, 214, 220, 225, 225, 233, 237, 252, 267, 291, 300, 304, 319], "ζ = 1/2": [43, 45, 51, 53, 53, 53, 55, 59, 61, 66, 70, 70, 79, 82, 94, 122, 133, 148, 164, 164, 175, 176, 209, 211, 214, 216, 222, 224, 232, 233, 257, 261, 291, 302, 306, 321]}, "(0, ζ, 0)": {"ζ = 0": [0, 0, 0, 39, 42, 51, 52, 57, 57, 63, 65, 74, 86, 87, 98, 131, 136, 150, 155, 159, 176, 184, 202, 213, 222, 224, 227, 235, 237, 242, 245, 276, 290, 298, 303, 308], "ζ = 1/4*": [31, 38, 42, 47, 54, 56, 60, 65, 67, 92, 96, 104, 118, 119, 126, 128, 134, 150, 151, 153, 187, 192, 203, 211, 217, 223, 228, 236, 239, 255, 260, 270, 272, 278, 278, 282], "ζ = 1/2": [67, 67, 71, 71, 77, 77, 89, 89, 97, 97, 105, 105, 121, 121, 131, 131, 144, 144, 154, 154, 186, 186, 202, 202, 219, 219, 226, 226, 243, 243, 256, 256, 265, 265, 276, 276]}, "(0, 0, ζ)": {"ζ = 0": [0, 0, 0, 39, 42, 51, 52, 57, 59, 63, 65, 74, 86, 87, 98, 131, 140, 155, 157, 159, 174, 176, 206, 211, 215, 222, 227, 235, 237, 239, 242, 245, 298, 302, 303, 311], "ζ = 1/4*": [12, 17, 19, 33, 43, 46, 51, 56, 57, 63, 69, 74, 86, 86, 98, 131, 140, 155, 158, 159, 175, 176, 206, 211, 214, 223, 227, 235, 237, 238, 243, 246, 298, 301, 304, 311], "ζ = 1/2": [21, 26, 31, 33, 36, 38, 50, 53, 58, 64, 71, 73, 86, 86, 98, 131, 139, 155, 159, 159, 175, 176, 206, 212, 214, 224, 226, 236, 236, 237, 244, 246, 298, 301, 304, 311]}}, "density_of_states": {"bin_width_cm-1": 20, "percent_of_modes": [1, 4, 10, 12, 6, 6, 8, 9, 2, 5, 10, 9, 7, 8, 4, 1, 0]}, "mean_frequency_cm-1": 157, "mean_frequency_by_element_cm-1": {"Ge": 126, "Se": 136, "S": 214}, "debye_temperature_of_the_mean_frequency_K": 301, "widest_gap_cm-1": 6, "branch_groups": [{"branches": 22, "range_cm-1": [0, 193], "kinetic_energy_percent": {"Ge": 65, "Se": 22, "S": 13}}, {"branches": 14, "range_cm-1": [199, 321], "kinetic_energy_percent": {"S": 65, "Ge": 26}}], "zero_point_energy_meV_per_atom": 29.2, "vibrational_free_energy_meV_per_atom": {"50 K": 28, "100 K": 23, "200 K": 0, "298 K": -33, "600 K": -178, "1000 K": -430}, "vibrational_entropy_J_per_K_mol_atoms": {"50 K": 5.7, "100 K": 14.4, "200 K": 28.0, "298 K": 37.1, "600 K": 54.0, "1000 K": 66.6}, "isochoric_heat_capacity_J_per_K_mol_atoms": {"50 K": 8.8, "100 K": 16.4, "200 K": 22.0, "298 K": 23.5, "600 K": 24.6, "1000 K": 24.8}, "isochoric_specific_heat_at_298_K_J_per_g_K": 0.391, "mean_on_site_force_constant_N_per_m": {"Ge": 90, "Se": 104, "S": 96}, "rms_displacement_along_one_axis_at_298_K_Å": null, "rms_displacement_along_one_axis_at_0_K_Å": {"Ge": 0.052, "Se": 0.048, "S": 0.058}, "rms_displacement_by_axis_at_298_K_Å": null}, "structure": {"cell": {"a": 5.785, "b": 3.664, "c": 12.435, "beta": 98.87}, "sites": [["Ge", "2e", 0.1215, 0.25, 0.1519], ["Ge", "2e", 0.255, 0.25, 0.4931], ["Ge", "2e", 0.3393, 0.25, 0.8312], ["Se", "2e", 0.5227, 0.25, 0.2841], ["S", "2e", 0.7333, 0.25, 0.9491], ["S", "2e", 0.9478, 0.25, 0.6117]], "relaxed_in": "r²SCAN+rVV10", "starting_structure": "a calculated one from the Alexandria database"}, "ground_state": {"method": "r²SCAN+rVV10", "program": "dft", "energy_above_hull_meV_per_atom": 64, "magnetic_order": "none"}, "notes_on_the_results": {"notes": ["The zone's boundary is listed only where a wave doubles the cell. The softest mode there has 63% of its kinetic energy on Ge, 23% on Se and 15% on S, and moves the atoms mostly along a.", "In the interpolation, a few waves near zero frequency give 11% of the atoms' mass-weighted mean square displacement when warm. So the displacements at 298 K are unsettled and may be far off, and those at 0 K and the sums at 50 to 200 K are less sure than the rest.", "The displacements at 0 K are rough, since they rest on long waves that slide layers, chains or molecules past one another.", "The remaining notes are on the crystal's structure and ground state.", "At its size, the gap in r²SCAN+rVV10 is typically 20 to 40% too narrow, by our tests, and can be under half the real one."]}, "run_times": {"this_property": ["r²SCAN+rVV10 single point, 97 runs: from 11 s (12 atoms, 256 k-points) to 89 s (24 atoms, 128 k-points) on 16 vCPUs (AMD EPYC), summing to 86 min.", "r²SCAN DFPT permittivity and Born charges with their ground state (12 atoms, 100 k-points, further k-points of its own for the field's response): 72 s on 16 vCPUs (AMD EPYC).", "phonopy, phonon spectrum and thermal properties from given force constants (12 atoms): 3 s on 4 vCPUs (AMD EPYC).", "phonopy, phonon density of states from given force constants (12 atoms): 2 s on 4 vCPUs (AMD EPYC).", "phonopy, phonon dispersion from given force constants (12 atoms): 2 s on 4 vCPUs (AMD EPYC).", "Together these used 23 vCPU-hours."]}}